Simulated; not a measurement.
{"formula": "Na2Sr3ZrO6", "space_group": "C2/m", "property": "orbital make-up of the electronic states", "method": {"name": "r²SCAN, with Löwdin's projections of the states", "program": "our DFT code", "known_error": "In our tests on 61 crystals, our DFT code and VASP agreed within 0.05 eV on a centre and 1 point on a share nine times in ten, but another choice of orbitals often changes a share by 10 to 60% of itself, and typically moves a centre by 0.1 eV, or by 0.3 for an early metal's d and 0.7 for a metal's p."}, "notes": ["Our DFT code projects the states on free atoms' orbitals, made orthogonal by Löwdin's method, and our own script averages over energy, so counts and shares are approximate.", "A shell's centre is the mean energy of the middle 80% of its filled states, over all its element's atoms, and its marks are the means around their 10% and 90% points. Its count includes its share of the bonds, so a formally empty shell has one too.", "What a shell has below the lowest energy that is counted, as in the 2s bands of N, O and F, is left out, so its count can be short.", "Energies are from the valence-band top, and states are counted down to −12 eV. A shell may have gaps between its marks, so its centre is a mean and needn't be a level. Weight in a distant band can pull a mark far out, and the centre too.", "The shares of the highest filled and the lowest empty state are means over any states that are degenerate with them. Those within 0.3 eV can differ, since a flatter band nearby can outweigh that state.", "The rest of the states lies in shells that aren't named, such as most elements' outer s, or in no orbital, as between the atoms. Most metals' empty p shells aren't projected on, so their neighbours' counts and shares take in part of that weight.", "The empty d shell of Sr is projected on for the shares, and not for the counts.", "The d shell of Sr is wide enough to take in part of the neighbours' states, so its weight in the filled states can be too high.", "The remaining notes are on the crystal's structure and ground state.", "The gap in r²SCAN is typically 20 to 30% too narrow, by our tests."], "structure": {"cell": {"a": 6.079, "b": 10.45, "c": 5.914, "beta": 109.91}, "sites": [["Na", "4g", 0, 0.1654, 0], ["Sr", "2c", 0, 0, 0.5], ["Sr", "4h", 0, 0.3268, 0.5], ["Zr", "2b", 0, 0.5, 0], ["O", "4i", 0.289, 0, 0.2299], ["O", "8j", 0.2213, 0.3544, 0.2284]], "relaxed_in": "r²SCAN", "starting_structure": "a calculated one from the Alexandria database"}, "values": {"filled_shells": {"Zr 4d": {"electrons_per_atom": 1.8, "centre_eV": -1.99, "lower_mark_eV": -2.4, "upper_mark_eV": -1.3}, "O 2p": {"electrons_per_atom": 5.2, "centre_eV": -1.07, "lower_mark_eV": -2.2, "upper_mark_eV": -0.2}}, "shares_within_0.3_eV_of_the_valence_band_top_percent": {"O 2p": 94, "Sr 4d": 3, "the rest": 3}, "shares_within_0.3_eV_of_the_conduction_band_bottom_percent": {"Sr 4d": 60, "Zr 4d": 32, "O 2p": 5, "the rest": 4}, "shares_of_the_highest_filled_state_percent": {"O 2p": 97, "the rest": 2}, "shares_of_the_lowest_empty_state_percent": {"Sr 4d": 64, "Zr 4d": 31, "O 2p": 3, "the rest": 3}}, "ground_state": {"method": "r²SCAN", "program": "our DFT code", "energy_above_hull_meV_per_atom": 70, "magnetic_order": "none"}, "run_times": {"this_property": ["Our DFT code, r²SCAN single point with density of states, 2 runs (12 atoms, 5×5×5 k-mesh, 1,210-point k-mesh for the density of states): 29 s to 1.7 min each on 16 vCPUs (Intel Xeon).", "Of these, the runs added for the analysis of the shells (methods run: r²SCAN) used 27 vCPU-minutes.", "Of these, the runs added for the analysis of the band edges (methods run: r²SCAN) used 7.7 vCPU-minutes.", "A calculation may also rest on runs that weren't added for it."]}}